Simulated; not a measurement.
{"formula": "C8H12CdCl2N6O6", "space_group": "P-1", "property": "orbital make-up of the electronic states", "method": {"name": "r²SCAN+rVV10, with Löwdin's projections of the states", "program": "our DFT code", "known_error": "In our tests on 61 crystals, our DFT code and VASP agreed within 0.05 eV on a centre and 1 point on a share nine times in ten, but another choice of orbitals often changes a share by 10 to 60% of itself, and typically moves a centre by 0.1 eV, or by 0.3 for an early metal's d and 0.7 for a metal's p."}, "notes": ["Our DFT code projects the states on free atoms' orbitals, made orthogonal by Löwdin's method, and our own script averages over energy, so counts and shares are approximate.", "A shell's centre is the mean energy of the middle 80% of its filled states, over all its element's atoms, and its marks are the means around their 10% and 90% points. Its count includes its share of the bonds, so a formally empty shell has one too.", "What a shell has below the lowest energy that is counted, as in the 2s bands of N, O and F, is left out, so its count can be short.", "In our tests against measurement (in arXiv:1505.05245 and arXiv:2007.11150), r²SCAN put the d states of Zn and Cd 1.6 to 3.2 eV too high.", "Energies are from the valence-band top, and states are counted down to −12 eV, or −17 for Cd 4d. A shell may have gaps between its marks, so its centre is a mean and needn't be a level. Weight in a distant band can pull a mark far out, and the centre too.", "The shares of the highest filled and the lowest empty state are means over any states that are degenerate with them. Those within 0.3 eV can differ, since a flatter band nearby can outweigh that state.", "The rest of the states lies in shells that aren't named, such as most elements' outer s, or in no orbital, as between the atoms. Most metals' empty p shells aren't projected on, so their neighbours' counts and shares take in part of that weight.", "The remaining notes are on the crystal's structure and ground state.", "The gap in r²SCAN+rVV10 is typically 20 to 30% too narrow, by our tests."], "values": {"filled_shells": {"Cd 4d": {"electrons_per_atom": 10.0, "centre_eV": -6.57, "lower_mark_eV": -7.0, "upper_mark_eV": -5.4}, "C 2p": {"electrons_per_atom": 2.4, "centre_eV": -5.72, "lower_mark_eV": -9.5, "upper_mark_eV": -2.0}, "O 2p": {"electrons_per_atom": 4.6, "centre_eV": -3.79, "lower_mark_eV": -8.3, "upper_mark_eV": -1.0}, "N 2p": {"electrons_per_atom": 3.3, "centre_eV": -5.35, "lower_mark_eV": -9.7, "upper_mark_eV": -1.0}, "H 1s": {"electrons_per_atom": 0.5, "centre_eV": -6.44, "lower_mark_eV": -9.7, "upper_mark_eV": -3.4}, "Cl 3p": {"electrons_per_atom": 5.7, "centre_eV": -1.45, "lower_mark_eV": -3.2, "upper_mark_eV": -0.7}}, "shares_within_0.3_eV_of_the_valence_band_top_percent": {"N 2p": 43, "C 2p": 25, "O 2p": 21, "Cl 3p": 8, "the rest": 1}, "shares_within_0.3_eV_of_the_conduction_band_bottom_percent": {"C 2p": 67, "N 2p": 28, "O 2p": 1, "the rest": 4}, "shares_of_the_highest_filled_state_percent": {"N 2p": 51, "C 2p": 28, "Cl 3p": 15, "O 2p": 3, "Cd 4d": 1, "the rest": 1}, "shares_of_the_lowest_empty_state_percent": {"C 2p": 68, "N 2p": 27, "O 2p": 1, "the rest": 4}}, "structure": {"cell": {"a": 7.208, "b": 9.765, "c": 10.818, "alpha": 81.65, "beta": 81.91, "gamma": 77.16}, "sites": [["Cd", "1a", 0, 0, 0], ["Cd", "1d", 0.5, 0, 0], ["C", "2i", 0.0213, 0.313, 0.8537], ["C", "2i", 0.0977, 0.5392, 0.7306], ["C", "2i", 0.1136, 0.1672, 0.7174], ["C", "2i", 0.1469, 0.2998, 0.6583], ["C", "2i", 0.1663, 0.0568, 0.6467], ["C", "2i", 0.2707, 0.2178, 0.4772], ["C", "2i", 0.3018, 0.5583, 0.7263], ["C", "2i", 0.3841, 0.5227, 0.8491], ["O", "2i", 0.1561, 0.7985, 0.5184], ["O", "2i", 0.2894, 0.6749, 0.3657], ["O", "2i", 0.2905, 0.4965, 0.9505], ["O", "2i", 0.3808, 0.868, 0.3849], ["O", "2i", 0.4318, 0.4756, 0.1621], ["O", "2i", 0.4669, 0.194, 0.8457], ["N", "2i", 0.0334, 0.1801, 0.8398], ["N", "2i", 0.0858, 0.3905, 0.7472], ["N", "2i", 0.2215, 0.3293, 0.5417], ["N", "2i", 0.2462, 0.0855, 0.5282], ["N", "2i", 0.2733, 0.7773, 0.4238], ["N", "2i", 0.3531, 0.2322, 0.3586], ["H", "2i", 0.0325, 0.6404, 0.0602], ["H", "2i", 0.0046, 0.5897, 0.8069], ["H", "2i", 0.0442, 0.5868, 0.6415], ["H", "2i", 0.1497, 0.9493, 0.6764], ["H", "2i", 0.2909, 0.0023, 0.4729], ["H", "2i", 0.3046, 0.6698, 0.6958], ["H", "2i", 0.3535, 0.3317, 0.3167], ["H", "2i", 0.5551, 0.2448, 0.8689], ["H", "2i", 0.3517, 0.1604, 0.3], ["H", "2i", 0.3985, 0.4985, 0.6564], ["H", "2i", 0.3843, 0.4836, 0.077], ["H", "2i", 0.5226, 0.1691, 0.7608], ["Cl", "2i", 0.1866, 0.1143, 0.1359], ["Cl", "2i", 0.3202, 0.8449, 0.905]], "relaxed_in": "r²SCAN+rVV10", "starting_structure": "a measured one from the Crystallography Open Database"}, "ground_state": {"method": "r²SCAN+rVV10", "program": "our DFT code", "energy_above_hull_meV_per_atom": 246, "magnetic_order": "none"}, "run_times": {"this_property": ["Our DFT code, r²SCAN+rVV10 single point with density of states (70 atoms, 36 k-points, 288-point k-mesh for the density of states): 4.1 min on 16 vCPUs (AMD EPYC)."]}}